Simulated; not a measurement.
{"formula": "C6H6IN", "space_group": "P3_2", "property": "band gap under pressure", "method": {"name": "r²SCAN+rVV10, from cells of slightly less and more volume with the shape and atoms relaxed, at 0 K", "program": "dft", "known_error": "In our tests of r²SCAN on nine mostly stiff crystals without moments, the gap's dE/d ln V was on average 1.0 eV from the measured one and its dE/dP 7 meV per GPa, though a soft crystal's error per GPa can be many times that."}, "notes": ["Its molecules, chains or layers are only weakly bound to one another, so the modulus, and any slope per GPa, is rough.", "The slopes leave out spin–orbit coupling, which can change them.", "The remaining notes are on the crystal's structure and ground state.", "In a crystal of molecules, the gap in r²SCAN+rVV10 was typically 35 to 45% narrower than by G₀W₀ in our tests."], "structure": {"cell": {"a": 11.159, "c": 4.441}, "sites": [["C", "3a", 0.005, 0.3203, 0], ["C", "3a", 0.0662, 0.2492, 0.1291], ["C", "3a", 0.0747, 0.4259, 0.7917], ["C", "3a", 0.0884, 0.7976, 0.3753], ["C", "3a", 0.1239, 0.7273, 0.17], ["C", "3a", 0.2092, 0.4645, 0.7081], ["H", "3a", 0.0237, 0.4777, 0.6934], ["H", "3a", 0.0582, 0.1143, 0.4482], ["H", "3a", 0.0482, 0.6217, 0.111], ["H", "3a", 0.2199, 0.0763, 0.7862], ["H", "3a", 0.2536, 0.2406, 0.1473], ["H", "3a", 0.2627, 0.5457, 0.543], ["N", "3a", 0.1428, 0.0034, 0.6585], ["I", "3a", 0.4662, 0.1953, 0.4734]], "relaxed_in": "r²SCAN+rVV10", "starting_structure": "a measured one from the Crystallography Open Database"}, "values": {"gap_slope_with_pressure_meV_per_GPa": -207, "gap_slope_with_log_volume_eV": 2.29, "least_direct_gap_slope_with_log_volume_eV": 1.05, "hydrostatic_bulk_modulus_GPa": 11.1}, "ground_state": {"method": "r²SCAN+rVV10", "program": "dft", "energy_above_hull_meV_per_atom": 246, "band_gap_eV": 3.28, "band_gap_with_spin_orbit_eV": 3.27, "magnetic_order": "none"}, "notes_on_the_results": {"notes": ["With 2% less and more volume (steps of 0.02 in ln V), and the shape and atoms relaxed, the pressure changes by +0.24 and −0.20 GPa, which is a bulk modulus of 11.1 GPa. Each 1% of volume changes a by 0.23% and c by 0.53%.", "The r²SCAN+rVV10 gap changes by −47 meV when squeezed and by +44 meV when stretched, so dE/d ln V is 2.29 eV and dE/dP is −206.6 meV per GPa.", "The least direct gap changes by −22 meV when squeezed and by +20 meV when stretched, so its dE/d ln V is 1.05 eV and its dE/dP is −94.7 meV per GPa."]}, "run_times": {"this_property": ["r²SCAN+rVV10 relaxation in a fixed cell, 5 runs (42 atoms, 81 k-points): from 24 s (7 steps) to 58 s (6 steps) on 16 vCPUs, summing to 2.9 min.", "r²SCAN+rVV10 single point with band energies, 3 runs (42 atoms, bands at 37 k-points): from 13 s (20 k-points) to 26 s (24 k-points) on 16 vCPUs, summing to 61 s.", "Together these used 63 vCPU-minutes."]}}